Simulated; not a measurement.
{"formula": "Ba(OH)Br", "space_group": "Pnma", "property": "point defect", "of": {"defect": "F on O's site"}, "method": {"name": "r²SCAN supercell at one k-point, searched from several starting structures in PBEsol, relaxed in VASP, given its energies by single points in our DFT code, corrected for its size, and set against HSE06's band edges", "program": "VASP 6.6.1 for the supercells' structures, with our DFT code for their energies, our DFT code for the band edges and the permittivity, and pydefect 0.10.1 for the correction", "known_error": "Twenty donors' levels were 0.15 eV from measured ones on average, but the seven deeper than 0.1 eV were 0.4 off and the worst 1.4; formation energies were 0.5 eV off for Schottky and Frenkel pairs, nearly all in halides, and a like calculation of neutral oxygen vacancies was 0.8 eV off. All those tests but the oxygen vacancies' had VASP's energies for the supercells, and not our DFT code's. The cells weren't relaxed again in our DFT code, which would usually change the energies only slightly."}, "notes": ["Charges from +1 to −1 were calculated, in a supercell of 64 atoms whose images lie 11.6 Å apart. There, at one mean-value k-point, away from Γ, VASP relaxed eleven defect structures with PBEsol, and then, with r²SCAN, the best at each charge that the defect held. A relaxation stops, often at its first step in the second functional, once it is predicted to gain under 4 meV more in the first or 8 meV in the second, and that gain is counted. One that runs out of steps may have up to 50 meV left. The size correction (after Kumagai and Oba) uses a static permittivity of 7.3 to 12.3 by axis.", "The remaining notes are on the crystal's structure and ground state.", "The gap in r²SCAN is typically 20 to 30% too narrow, by our tests."], "caution": "Some of these results are doubtful; see the notes after them.", "structure": {"cell": {"a": 7.606, "b": 4.391, "c": 10.523}, "sites": [["Ba", "4c", 0.1966, 0.25, 0.0919], ["O", "4c", 0.3612, 0.25, 0.4624], ["H", "4c", 0.2645, 0.25, 0.4032], ["Br", "4c", 0.4654, 0.25, 0.8227]], "relaxed_in": "r²SCAN", "starting_structure": "a calculated one from the Materials Project"}, "values": {"host_band_gap_eV": 5.75, "stable_charges": [1, -1], "transition_levels": [{"charges": "+1/-1", "above_valence_band_eV": 3.7, "below_conduction_band_eV": 2.05}], "formation_energy_with_fermi_level_at_valence_band_top_eV": {"+1": -0.92, "0": 3.32, "-1": 6.48}, "formation_energy_with_fermi_level_in_mid_gap_eV": 1.95, "growth_for_these_energies": {"favours_the_defect": "most", "chemical_potentials_from_elements_at_0_K_eV": {"F": -4.83, "O": -2.65}, "in_equilibrium_with": ["H₂ gas at 1000 K and 1 bar", "solid BaBrF from the Materials Project"]}}, "ground_state": {"method": "r²SCAN", "program": "our DFT code", "energy_above_hull_meV_per_atom": 0, "magnetic_order": "none"}, "notes_on_the_results": {"notes": ["Aligned by the mean electrostatic potential, HSE06's valence-band top lies 0.63 eV below r²SCAN's, and its conduction-band bottom 0.12 eV above r²SCAN's, whose gap is 5.00 eV with the supercell's settings. Unless it is said below, a deep level stays put while those edges move, so its depth changes by that edge's shift.", "The formation energies and levels are from single points in our DFT code with r²SCAN, at the same k-point, on the structures that VASP relaxed: the perfect cell's and the defect's at charges of +1, 0 and −1. The elements' energies are our DFT code's too, as the chemical potentials are. The structures, the spins and the orbitals that decide which states count are VASP's. So are r²SCAN's own gap and band edges above.", "The level (+1/−1) takes more than one electron at once (negative U), and there the charge 0 lies 0.54 eV higher.", "At a charge of +1, it has 1 H at 1.01 Å, where O had 1 H at 0.96 Å, and lies 0.4 Å off the site, and one H atom has moved 0.7 Å away from the defect's site. At a charge of −1, it has 3 Ba at 2.44 to 2.56 Å, 1 H at 2.53 Å and 2 O at 2.83 to 2.94 Å, where O had 1 H at 0.96 Å and 3 Ba at 2.62 Å, and lies 1.2 Å off the site, and one H atom has moved 1.2 Å off its site.", "At a charge of −1 at least one starting structure didn't settle, or rearranged the whole cell, and is left out.", "Br₂, F₂, H₂ and O₂ are taken as no richer than at 1000 K and 1 bar, and all else is at 0 K. With the Fermi level less than 0.92 eV above the valence-band top its energy is below zero, so it would form until it had pushed the Fermi level back.", "Only the nearest neighbours are listed, so longer bonds may be left out. HSE06 often makes so wide a gap too narrow, by a few tenths of an eV or, in the widest, by over 2 eV, so levels may lie further from one edge or both than is given, and one just inside the true gap may be missed. The edges' error also passes into the formation energies of charged states, and of those with a shallow or localised carrier."]}, "run_times": {"this_property": ["Our DFT code, r²SCAN single point (16 atoms, 36 k-points): 8 s on 4 vCPUs (AMD EPYC).", "Our DFT code, HSE06 single point (16 atoms, 20 k-points): 41 s on 16 vCPUs (AMD EPYC).", "Our DFT code, r²SCAN single point with band energies (16 atoms, 72 k-points, bands at 4 k-points): 14 s on 4 vCPUs (AMD EPYC).", "Our DFT code, r²SCAN DFPT Γ-point phonons, permittivity and Born charges with their ground state (16 atoms, 36 k-points, further k-points of its own for the field's response): 35 s on 16 vCPUs (AMD EPYC).", "pydefect, finite-size charge corrections, 10 runs: 2 to 3 s each on 4 vCPUs, summing to 25 s.", "Our DFT code, r²SCAN single point, 4 runs (64 atoms, 1 k-point): from 41 s to 2.0 min (spin-polarised) on 4 vCPUs (Intel Xeon), summing to 4.8 min.", "Its runs, timed or not, include those on the perfect crystal, and any on an element, but not those behind its hull of competing phases."]}}